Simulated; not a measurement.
{"formula": "SrAg2TiF8", "space_group": "P2/m", "property": "phonon spectrum", "method": {"name": "harmonic phonons by finite displacements in r²SCAN", "program": "The DFT code for the forces and phonopy 4.13 for the interpolation, with our own scripts for the force constants and sums", "known_error": "In our tests of r²SCAN on insulators without moments, the highest optical frequency at Γ, without any longitudinal shift, was typically 1.3% from the measured one (91 crystals) and the entropy at 298 K 1.2% (62), with nine in ten within about 6 and 4%, but one soft polar mode was 30% too low."}, "notes": ["The force constants are from frozen waves at 8 distinct wavevectors, on a superlattice that is at least 8 Å across.", "The LO–TO splitting is from Born charges and ε∞ found by perturbation theory with r²SCAN.", "The optical frequencies at Γ are without the shift of the longitudinal modes.", "On a superlattice under 10 Å across the displacements may be off by 5% or more, since it has few of the long waves on which they rest.", "The sums over the modes are given whether or not the crystal survives to each temperature, and leave out anharmonicity and thermal expansion.", "An instability between the calculated wavevectors could be missed, as could a weak one to a uniform strain.", "The Debye temperature is that of a Debye spectrum with the same mean frequency, and can lie far from the usual one, which rests on the sound waves.", "The dispersion's lines are in the reciprocal axes of the conventional cell, and run from Γ up to the wave that doubles the primitive cell. A point with * is interpolated, which is least sure for the lowest branches, and can make a real mode imaginary. At ζ = 0 the longitudinal modes have their shift for that direction. On a superlattice under 10 Å across, a low mode with * can be off by half or more, as one was in our test of HfVGe.", "Wavevectors q are in the reciprocal axes of the conventional cell.", "The remaining notes are on the crystal's structure and ground state.", "r²SCAN puts Cu's and Ag's filled d levels too high, so such a compound's gap is typically 1 to 2 eV too narrow, and can close."], "structure": {"cell": {"a": 4.372, "b": 7.307, "c": 5.617, "beta": 95.18}, "sites": [["Ag", "2i", 0, 0.2542, 0], ["Sr", "1g", 0.5, 0, 0.5], ["Ti", "1h", 0.5, 0.5, 0.5], ["F", "2m", 0.0106, 0, 0.2595], ["F", "2n", 0.141, 0.5, 0.2956], ["F", "4o", 0.3763, 0.3069, 0.6942]], "relaxed_in": "r²SCAN", "starting_structure": "a calculated one from the Alexandria database"}, "values": {"has_imaginary_modes": false, "highest_frequency_cm-1": 663, "optical_frequencies_at_gamma_cm-1": [43, 46, 58, 78, 86, 92, 95, 107, 113, 119, 128, 162, 162, 168, 180, 185, 209, 223, 237, 256, 270, 276, 300, 307, 313, 327, 349, 448, 467, 476, 567, 568, 590], "highest_longitudinal_frequency_at_gamma_cm-1": 663, "frequencies_at_zone_boundary_cm-1": {"q = (1/2, 0, 1/2)": [18, 22, 55, 61, 72, 77, 82, 86, 92, 96, 106, 112, 128, 143, 173, 174, 181, 201, 205, 220, 229, 244, 251, 260, 280, 283, 308, 312, 324, 341, 454, 498, 518, 533, 574, 590], "q = (1/2, 1/2, 1/2)": [26, 35, 50, 69, 72, 75, 83, 93, 100, 107, 116, 118, 128, 141, 151, 168, 172, 204, 221, 222, 234, 239, 253, 266, 278, 286, 300, 305, 313, 351, 454, 495, 515, 545, 573, 591], "q = (0, 1/2, 0)": [26, 31, 43, 45, 62, 64, 65, 80, 92, 93, 118, 130, 130, 145, 152, 156, 160, 191, 193, 205, 224, 236, 258, 275, 297, 303, 306, 325, 348, 354, 447, 466, 475, 566, 590, 638], "q = (0, 0, 1/2)": [32, 44, 47, 51, 56, 57, 64, 79, 85, 92, 118, 121, 130, 146, 146, 159, 186, 192, 193, 222, 225, 249, 253, 283, 285, 290, 307, 320, 330, 340, 459, 463, 484, 541, 589, 659], "q = (1/2, 0, 0)": [33, 50, 55, 59, 67, 69, 79, 86, 90, 91, 105, 107, 108, 131, 169, 169, 176, 188, 192, 219, 238, 242, 256, 258, 266, 305, 310, 325, 327, 337, 454, 478, 505, 542, 590, 621], "q = (1/2, 1/2, 0)": [38, 48, 52, 53, 70, 73, 76, 88, 88, 98, 112, 115, 130, 143, 145, 170, 181, 187, 190, 220, 230, 243, 248, 265, 270, 304, 309, 309, 325, 347, 455, 476, 502, 555, 591, 613], "q = (0, 1/2, 1/2)": [39, 47, 47, 49, 57, 62, 83, 83, 93, 103, 109, 134, 138, 144, 153, 161, 186, 192, 194, 225, 225, 243, 258, 275, 295, 295, 300, 313, 316, 351, 460, 466, 480, 564, 589, 638]}, "dispersion_cm-1": {"(ζ, 0, 0)": {"ζ = 0": [0, 0, 0, 43, 58, 78, 82, 89, 92, 95, 107, 113, 119, 128, 162, 164, 168, 180, 185, 209, 229, 256, 270, 272, 276, 300, 313, 313, 327, 349, 448, 467, 523, 568, 590, 616], "ζ = 1/4*": [32, 34, 42, 51, 56, 76, 85, 88, 92, 98, 103, 106, 118, 141, 163, 166, 168, 180, 195, 202, 227, 246, 265, 266, 283, 299, 304, 322, 332, 342, 451, 468, 519, 555, 590, 619], "ζ = 1/2": [33, 50, 55, 59, 67, 69, 79, 86, 90, 91, 105, 107, 108, 131, 169, 169, 176, 188, 192, 219, 238, 242, 256, 258, 266, 305, 310, 325, 327, 337, 454, 478, 505, 542, 590, 621]}, "(0, ζ, 0)": {"ζ = 0": [0, 0, 0, 43, 46, 58, 78, 86, 92, 95, 107, 113, 119, 128, 162, 166, 180, 185, 197, 209, 223, 237, 256, 276, 300, 307, 313, 318, 349, 351, 448, 467, 476, 567, 590, 637], "ζ = 1/4*": [17, 23, 36, 47, 53, 60, 67, 89, 91, 95, 111, 118, 124, 129, 158, 163, 179, 186, 193, 207, 223, 236, 257, 276, 299, 306, 307, 323, 348, 353, 447, 467, 475, 566, 590, 638], "ζ = 1/2": [26, 31, 43, 45, 62, 64, 65, 80, 92, 93, 118, 130, 130, 145, 152, 156, 160, 191, 193, 205, 224, 236, 258, 275, 297, 303, 306, 325, 348, 354, 447, 466, 475, 566, 590, 638]}, "(0, 0, ζ)": {"ζ = 0": [0, 0, 0, 43, 47, 59, 78, 92, 95, 95, 108, 113, 119, 128, 162, 168, 180, 185, 186, 209, 225, 255, 256, 270, 276, 300, 313, 319, 327, 349, 448, 467, 482, 568, 590, 654], "ζ = 1/4*": [22, 26, 44, 49, 55, 65, 70, 74, 85, 97, 112, 121, 122, 141, 156, 162, 182, 189, 190, 214, 225, 251, 262, 262, 285, 299, 310, 319, 328, 345, 453, 465, 483, 555, 589, 657], "ζ = 1/2": [32, 44, 47, 51, 56, 57, 64, 79, 85, 92, 118, 121, 130, 146, 146, 159, 186, 192, 193, 222, 225, 249, 253, 283, 285, 290, 307, 320, 330, 340, 459, 463, 484, 541, 589, 659]}}, "density_of_states": {"bin_width_cm-1": 40, "percent_of_modes": [4, 14, 14, 8, 11, 8, 8, 11, 5, 0, 0, 5, 2, 2, 5, 2, 0]}, "mean_frequency_cm-1": 231, "mean_frequency_by_element_cm-1": {"Ag": 82, "Sr": 117, "Ti": 347, "F": 268}, "debye_temperature_of_the_mean_frequency_K": 443, "widest_gap_cm-1": 93, "branch_groups": [{"branches": 30, "range_cm-1": [0, 354], "kinetic_energy_percent": {"F": 64, "Ag": 20}}, {"branches": 6, "range_cm-1": [447, 663], "kinetic_energy_percent": {"F": 78, "Ti": 22}}], "zero_point_energy_meV_per_atom": 43.0, "vibrational_free_energy_meV_per_atom": {"50 K": 42, "100 K": 38, "200 K": 20, "298 K": -7, "600 K": -132, "1000 K": -355}, "vibrational_entropy_J_per_K_mol_atoms": {"50 K": 4.5, "100 K": 11.4, "200 K": 22.7, "298 K": 30.9, "600 K": 47.1, "1000 K": 59.6}, "isochoric_heat_capacity_J_per_K_mol_atoms": {"50 K": 7.0, "100 K": 13.1, "200 K": 19.3, "298 K": 21.8, "600 K": 24.0, "1000 K": 24.6}, "isochoric_specific_heat_at_298_K_J_per_g_K": 0.521, "mean_on_site_force_constant_N_per_m": {"Ag": 60, "Sr": 96, "Ti": 456, "F": 106}, "rms_displacement_along_one_axis_at_298_K_Å": {"Ag": 0.155, "Sr": 0.133, "Ti": 0.109, "F": 0.151}, "rms_displacement_along_one_axis_at_0_K_Å": {"Ag": 0.051, "Sr": 0.048, "Ti": 0.044, "F": 0.071}, "rms_displacement_by_axis_at_298_K_Å": {"Ag": {"a": 0.197, "b": 0.125, "c": 0.126}, "Sr": {"a": 0.154, "b": 0.099, "c": 0.14}, "Ti": {"a": 0.111, "b": 0.091, "c": 0.121}, "F": {"a": 0.159, "b": 0.139, "c": 0.152}}}, "ground_state": {"method": "r²SCAN", "program": "dft", "energy_above_hull_meV_per_atom": 64, "magnetic_order": "none"}, "notes_on_the_results": {"notes": ["The zone's boundary is listed only where a wave doubles the cell. The softest mode there has 72% of its kinetic energy on Ag and 13% on F. Ag moves furthest."]}, "run_times": {"this_property": ["r²SCAN single point (12 atoms, 192 k-points): 33 s on 4 vCPUs (Intel Xeon).", "r²SCAN single point, 103 runs: from 8 s (12 atoms, 192 k-points) to 2.0 min (24 atoms, 96 k-points) on 16 vCPUs, summing to 44 min.", "r²SCAN DFPT permittivity and Born charges with their ground state (12 atoms, 80 k-points, further k-points of its own for the field's response): 13 s on 16 vCPUs (AMD EPYC).", "phonopy, phonon spectrum and thermal properties from given force constants (12 atoms): 4 s on 4 vCPUs (AMD EPYC).", "phonopy, phonon density of states from given force constants (12 atoms): 4 s on 4 vCPUs (AMD EPYC).", "phonopy, phonon dispersion from given force constants (12 atoms): 2 s on 4 vCPUs (AMD EPYC).", "Together these used 12 vCPU-hours."]}}